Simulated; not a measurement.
{"formula": "BaZnSi2", "space_group": "Pnma", "property": "orbital make-up of the electronic states", "method": {"name": "r²SCAN, with Löwdin's projections of the states", "program": "our DFT code", "known_error": "In our tests on 61 crystals, our DFT code and VASP agreed within 0.05 eV on a centre and 1 point on a share nine times in ten, but another choice of orbitals often changes a share by 10 to 60% of itself, and typically moves a centre by 0.1 eV, or by 0.3 for an early metal's d and 0.7 for a metal's p."}, "notes": ["Our DFT code projects the states on free atoms' orbitals, made orthogonal by Löwdin's method, and our own script averages over energy, so counts and shares are approximate.", "A shell's centre is the mean energy of the middle 80% of its filled states, over all its element's atoms, and its marks are the means around their 10% and 90% points. Its count includes its share of the bonds, so a formally empty shell has one too.", "In our tests against measurement (in arXiv:1505.05245 and arXiv:2007.11150), r²SCAN put the d states of Zn and Cd 1.6 to 3.2 eV too high.", "Energies are from the Fermi level, and states are counted down to −17 eV. A shell may have gaps between its marks, so its centre is a mean and needn't be a level. Weight in a distant band can pull a mark far out, and the centre too.", "Densities of states are of both spins, and are converged to about 5%, except beside narrow peaks and in dips. Those at the Fermi level are averaged over about 0.1 eV, so beside a steep edge they take in its tail.", "The rest of the states lies in shells that aren't named, such as most elements' outer s, or in no orbital, as between the atoms. Most metals' empty p shells aren't projected on, so their neighbours' counts and shares take in part of that weight.", "The empty d shell of Ba is projected on for the shares, and not for the counts.", "The d shell of Ba is wide enough to take in part of the neighbours' states, so its weight at the Fermi level can be too high.", "These states are calculated without spin–orbit coupling, which would split Ba 5p."], "structure": {"cell": {"a": 14.728, "b": 4.388, "c": 11.161}, "sites": [["Ba", "4c", 0.0538, 0.25, 0.2406], ["Ba", "4c", 0.3003, 0.25, -0.001], ["Zn", "4c", 0.0626, 0.25, 0.9378], ["Zn", "4c", 0.3075, 0.25, 0.2978], ["Si", "4c", 0.0275, 0.25, 0.5333], ["Si", "4c", 0.1146, 0.25, 0.7111], ["Si", "4c", 0.2799, 0.25, 0.7033], ["Si", "4c", 0.3731, 0.25, 0.5163]], "relaxed_in": "r²SCAN", "starting_structure": "a calculated one from the Alexandria database"}, "values": {"filled_shells": {"Ba 5p": {"electrons_per_atom": 6.0, "centre_eV": -13.59, "lower_mark_eV": -13.9, "upper_mark_eV": -12.1}, "Zn 3d": {"electrons_per_atom": 10.0, "centre_eV": -7.78, "lower_mark_eV": -8.0, "upper_mark_eV": -7.5}, "Si 3p": {"electrons_per_atom": 3.5, "centre_eV": -3.23, "lower_mark_eV": -8.1, "upper_mark_eV": -1.0}}, "states_at_the_fermi_level_per_eV_per_atom": 0.15, "mean_states_per_eV_per_atom_in_ranges_from_the_fermi_level": {"−1.5 to 0 eV": 0.31, "−0.3 to 0 eV": 0.15, "0 to 0.3 eV": 0.26, "0 to 1.5 eV": 0.4}, "shares_at_the_fermi_level_percent": {"Si 3p": 45, "Ba 5d": 28, "Zn 3d": 1, "the rest": 26}, "states_at_the_fermi_level_per_eV_per_atom_of_its_element": {"Ba 5d": 0.17, "Zn 3d": 0.005, "Si 3p": 0.14}}, "ground_state": {"method": "r²SCAN", "program": "our DFT code", "energy_above_hull_meV_per_atom": 59, "magnetic_order": "none"}, "notes_on_the_results": {"notes": ["Within 1.5 eV of the Fermi level the density of states, per eV and atom and averaged over about 0.1 eV, is highest (0.58) at +1.10 eV. Within 1.5 eV of the Fermi level it is lowest (0.11) at −0.05 eV."]}, "run_times": {"this_property": ["Our DFT code, r²SCAN single point with density of states, 2 runs (32 atoms, 96 k-points, 450-point k-mesh for the density of states): 90 s to 3.8 min each on 16 vCPUs.", "Of these, the runs added for the analysis of the shells (methods run: r²SCAN) used 24 vCPU-minutes.", "Of these, the runs added for the analysis of the Fermi level (methods run: r²SCAN) used 61 vCPU-minutes.", "A calculation may also rest on runs that weren't added for it."]}}